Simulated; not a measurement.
{"formula": "Gd2GeB2O8", "space_group": "Pbcn", "property": "relaxed structure and formation energy", "method": {"name": "r²SCAN", "program": "dft", "known_error": "On oxides and halides in our tests, it missed measured formation enthalpies by 0.07 eV per atom and volumes by 1% on average. Its competing phases and elements may have used any of our builds. Put on one zero, their energies agreed within 0.13 meV per atom in nine of ten, but about one magnetic run in fifty ended in another state."}, "notes": ["A learned potential took the relaxation's first steps, and DFT finished it. No distortion of lower symmetry was looked for, except any that an order of spins or orbitals brings, so the crystal may be unstable against one.", "The hull is built from a list of measured and predicted phases of these elements, in the same method. Most of those were relaxed by a learned potential and then loosely by DFT, which in a few left the potential's cell as it was.", "A label such as O1 counts that element's sites, in the structure's order.", "Our list of phases has no other structure of this formula, so none was compared.", "The gap in r²SCAN is typically 20 to 30% too narrow, by our tests.", "r²SCAN can choose the wrong magnetic order, or give one to a crystal that really has none."], "caution": "Some of these results are doubtful; see the notes after them.", "structure": {"cell": {"a": 13.518, "b": 4.421, "c": 9.337}, "sites": [["Gd", "8d", 0.1401, 0.0414, 0.0257], ["Ge", "4c", 0, 0.5748, 0.25], ["B", "8d", 0.2003, 0.4692, 0.2965], ["O", "8d", 0.0045, 0.2033, 0.9019], ["O", "8d", 0.1067, 0.343, 0.2327], ["O", "8d", 0.1922, 0.4622, 0.45], ["O", "8d", 0.2159, 0.2178, 0.7413]], "relaxed_in": "r²SCAN", "before_relaxation": {"source": "a measured one from the Crystallography Open Database", "space_group": "Pbcn", "cell": {"a": 13.506, "b": 4.417, "c": 9.302}, "sites": [["Gd", "8d", 0.1401, 0.0402, 0.0261], ["Ge", "4c", 0, 0.574, 0.25], ["B", "8d", 0.1994, 0.474, 0.3], ["O", "8d", 0.0054, 0.206, 0.9013], ["O", "8d", 0.1066, 0.345, 0.2332], ["O", "8d", 0.1914, 0.464, 0.451], ["O", "8d", 0.2162, 0.219, 0.7407]]}}, "values": {"formation_energy_eV_per_atom": -2.974, "energy_above_hull_meV_per_atom": 0, "cohesive_energy_eV_per_atom": 6.59, "band_gap_eV": 4.96, "gap_is_direct": true, "least_direct_gap_eV": 4.96, "density_g_per_cm3": 6.39, "volume_Å3_per_atom": 10.73, "magnetic_order": "antiferromagnetic", "kind_of_order_is_decided_in_this_method": false, "net_moment_μB_per_formula_unit": 0.0, "dimensions_of_bonding": 3, "is_polar": false, "nearest_neighbours_Å": {"B–O": 1.44, "Ge–O": 1.73, "Gd–O": 2.28}, "neighbours": {"Gd": "7 O at 2.28 to 2.53 Å [2 more O at 2.95 to 3.00 Å]", "Ge": "4 O (2 at 1.73 and 2 at 1.78 Å) [GeO₄ tetrahedron]", "B": "4 O (1 at 1.44, 2 at 1.49 and 1 at 1.51 Å)", "O1": "1 Ge at 1.73 Å and 2 Gd at 2.28 and 2.33 Å", "O2": "1 B at 1.51 Å, 1 Ge at 1.78 Å (B–O–Ge 116°) and 1 Gd at 2.39 Å", "O3": "1 B at 1.44 Å and 3 Gd (1 at 2.37, 1 at 2.41 and 1 at 2.44 Å)", "O4": "2 B at 1.49 Å (120° apart) and 1 Gd at 2.53 Å"}, "shortest_distances_of_other_pairs_Å": {"Gd–Ge": 3.5, "Gd–Gd": 3.7}, "lowest_mixture_of_other_formulas": [{"formula": "GdBO3", "space_group": "C2/c", "share_of_atoms": 0.769, "formation_energy_eV_per_atom": -3.31, "structure_is_from": "the Materials Project"}, {"formula": "GeO2", "space_group": "P4_2/mnm", "share_of_atoms": 0.231, "formation_energy_eV_per_atom": -1.818, "structure_is_from": "the Materials Project"}], "energy_above_that_mixture_meV_per_atom": -8}, "measured": ["Measured at an unlisted temperature: a = 13.506 Å, b = 4.417 Å and c = 9.302 Å (Zhang et al., Dalton Transactions, 2010; COD 7025368). The relaxed volume is 0.6% larger. In the measured cell, the relaxed fractional coordinates put every atom within 0.05 Å of its measured place.", "Measured: volume 10.67 Å³/atom (293 K, diffraction)."], "notes_on_the_results": {"notes": ["The lowest orders that were compared lie within 1 meV per magnetic atom of each other, so in this method the crystal would order only below about 10 K, if at all, unless other pairs of spins couple more strongly.", "Through its 7 O, Gd shares edges with 3 Gd, and corners with 2 Gd, 3 Ge and 6 B. Through its 4 O, Ge shares corners with 6 Gd and 2 B. Through its 4 O, B shares corners with 6 Gd, 1 Ge and 2 B (B–O–B 120°).", "The formation energy is relative to ferromagnetic hcp Gd, diamond Ge, α-rhombohedral B and O₂ molecules.", "The relaxed crystal is itself among the listed phases, one from the Materials Project, and the Materials Project or the COD lists a sample in its space group.", "The magnetic order is undecided, since the lowest states are too close to rank with confidence.", "The gap depends on the order: in r²SCAN and on the same k-points, another state, with a net moment of 3.5 μB per formula unit, has a gap that is 0.06 eV narrower.", "The band gap is direct, at Γ. The valence bands are as high at the zone-boundary point k = (0.5, 0.5, 0), to within 0.01 eV. Here k is in the reciprocal axes of the conventional cell."]}, "run_times": {"relaxation_and_ground_state": ["The learned potential PET-OMat, first guess at the structure, which DFT may not use (52 atoms): 14 s on 4 vCPUs (AMD EPYC).", "r²SCAN single point, 35 runs (spin-polarised): from 10 s (52 atoms, 16 k-points, light settings) to 93 s (52 atoms, 72 k-points) on 16 vCPUs (AMD EPYC), summing to 14 min.", "r²SCAN relaxation (52 atoms, 16 k-points, spin-polarised, 5 steps): 25 s on 16 vCPUs (AMD EPYC).", "r²SCAN single point with band energies, 3 runs (52 atoms, 72 k-points, spin-polarised): from 76 s (bands at 8 k-points) to 2.6 min (bands at 60 k-points) on 16 vCPUs (AMD EPYC), summing to 5.1 min.", "Together these used 5.1 vCPU-hours."]}}